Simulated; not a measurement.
{"formula": "ScCoNi2C", "space_group": "P4/mmm", "property": "magnetocrystalline anisotropy and orbital moments", "method": {"name": "r²SCAN with spin–orbit coupling, in the projected form, by second variation, summed by tetrahedra", "program": "dft", "known_error": "On 20 ferromagnetic metals in our tests, given their measured structures and orders, it had the measured easy direction for 16 and the anisotropy constant within a factor of two for 10, but another order can reverse its sign. r²SCAN has no unique form for spins that can tilt. On 60 random magnets with small cells, in the DFT code but with smearing, older PAW data and coarser k-meshes, the spin–orbit part in its multicollinear form, which we trust less, differed from the projected form's by a median of 21%, and had the other sign for 6. In the projected form, second variation came within 10% of self-consistent runs for 56 of the 58 of those that had both."}, "notes": ["The anisotropy field is 2K/M, the magnetic hardness is √(K/μ₀M²), and the bound on the energy product is for a coercivity as large as that field.", "The anisotropy is for 0 K, and includes the dipolar energy. We haven't tested the orbital moments against measurements.", "The remaining notes are on the crystal's structure and ground state.", "r²SCAN puts the magnetic metals Cr, Fe and Co too low in energy beside many of their compounds, so one that has been made can seem unstable, most of all where that element is among its competing phases.", "r²SCAN can give a metal moments that are too large, or that the real one lacks, and can choose the wrong order."], "values": {"anisotropy_constant_MJ_per_m3": 0.39, "anisotropy_energy_meV_per_magnetic_atom": 0.14, "easy_axis": "c", "direction_is_clear_of_the_k_point_error": true, "anisotropy_field_T": 2.7, "magnetic_hardness_parameter": 1.9, "bound_on_the_energy_product_kJ_per_m3": 27, "spin_magnetisation_T": 0.37, "orbital_moments_μB": {"spins along c": {"Sc": -0.008, "Co": 0.045, "Ni": 0.009, "C": -0.001}, "spins along a": {"Sc": -0.003, "Co": 0.025, "Ni": 0.009, "C": 0.004}}}, "structure": {"cell": {"a": 3.853, "c": 3.819}, "sites": [["Sc", "1a", 0, 0, 0], ["Co", "1c", 0.5, 0.5, 0], ["Ni", "2e", 0, 0.5, 0.5], ["C", "1d", 0.5, 0.5, 0.5]], "relaxed_in": "r²SCAN", "starting_structure": "a calculated one from the Alexandria database"}, "ground_state": {"method": "r²SCAN", "program": "dft", "energy_above_hull_meV_per_atom": 83, "magnetic_order": "ferromagnetic"}, "notes_on_the_results": {"notes": ["Spin–orbit coupling is added to the collinear state by second variation. In r²SCAN the spin moments within atomic spheres are Sc −0.11, Co 1.39, Ni 0.26, C 0.08 μB.", "The easy axis is c. Spins at right angles to it, along a, cost 0.140 meV per magnetic atom more, so K = 0.394 MJ/m³, to within about 0.024 from the k-points and how they are summed.", "In meV per magnetic atom, the energy along a less that along c is made of +0.117 from spin–orbit coupling in second variation with smearing, +0.009 from removing the smearing and +0.014 from the dipolar fields between the atoms (without a sample's shape). Half the change in each element's spin–orbit energy is Sc +0.007, Co +0.045, Ni +0.062, C −0.001. That splits what two elements cause together equally between them, and would add up to the first part if second order were exact.", "Orbital moments are means over a site's atoms, projected on orthogonalised (Löwdin) atomic orbitals, in second variation, and positive where parallel to the atom's spin.", "The dipolar part is summed over the spin density of the run without spin–orbit coupling. It leaves out each atom's field on itself, taking an atom to be all the points that lie nearest to it. With touching spheres as the atoms, it would be +0.013 meV per magnetic atom, in place of +0.014.", "In its projected form, r²SCAN sees the spin density only along the direction that is being tested, so a tilt of the spins away from that direction has no exchange field.", "The finest k-mesh has 5,488 points. The directions' energies are summed on it by tetrahedra, which have no smearing but converge more slowly with the k-mesh. The density, the spin and orbital moments and the elements' shares have a Gaussian smearing of 0.1 eV. The PAW data and the cutoff, of 561 eV, are the defaults of the DFT code."]}, "run_times": {"this_property": ["r²SCAN single point (5 atoms, 686 k-points, spin-polarised): 9 s on 4 vCPUs (Intel Xeon).", "NumPy and SciPy, dipolar sum over the spin density: 2 s on 4 vCPUs (Intel Xeon).", "r²SCAN single point with force-theorem magnetic anisotropy, continued from the converged state (5 atoms, 686 k-points, 5,488-point k-mesh for the non-self-consistent bands, spin-polarised): 58 s on 4 vCPUs (Intel Xeon).", "Together these used 4.6 vCPU-minutes."]}}